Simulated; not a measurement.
{"series": "Core levels after adsorption of the compounds MCl4 on α-quartz SiO₂(0001) with 9.7 geminal silanols per nm²", "what_changes": "the central atom M", "about": "These values are gathered from the members' own records, and the series may have further members that aren't given here. A pair of members is compared in the methods that have both. The methods disagree on it if two put it in opposite orders, each by more than any stated margin, and it's otherwise too close to tell if one is within that margin. Signs are counted likewise. A percentage is null where the mean size is within the margin. Agreement between methods doesn't show that they're right.", "quantities": [{"quantity": "shift of the named atom's line from the free molecule's, in eV", "methods_and_checks": ["Plane-wave PAW DFT in VASP 6.6.1, as the difference of total energies with and without a core hole, corrected on a surface for the hole's periodic images. Each functional takes the same structure, which r²SCAN+rVV10 in our DFT code relaxed, mostly from a learned potential's proposal. Each element's binding energies are tied to one measured line, so the functionals' agreement on their size shows little, and it's their changes between members that test them. The runs have a frozen core, and on our test molecules r²SCAN's 2p shifts of Al, Si, P and S were on average 6 to 7% larger than all-electron PySCF's, by up to 0.6 eV, and some metals' were off by as large a share or more. A small shift whose initial- and final-state parts nearly cancel can be off by a larger one. A member with unlike atoms of an element gives the sort that its note names. Unless the quantity names an element, that atom can be of another element from one member to the next, as the one that binds comes first. Outside metals each face has its own zero, its vacuum level, so a change of binding energy between faces includes that of their potentials, and spectra wouldn't show it as it stands. Members can differ in their site and coverage, and their own records have the known errors."], "members": [{"member": "ZrCl4", "note": "3d5/2 of Zr in ZrCl4, bonded to 4 Cl, and to 2 O of the surface; counted from free ZrCl4's Zr bonded to 4 Cl; its sort is unchecked against measurements", "r²SCAN": -1.27, "HSE06": -1.25, "PBEsol": -1.34}, {"member": "HfCl4", "note": "4f7/2 of Hf in HfCl4, bonded to 4 Cl, and to 2 O of the surface; counted from free HfCl4's Hf bonded to 4 Cl; its sort is unchecked against measurements", "r²SCAN": -1.37, "HSE06": -1.35, "PBEsol": -1.44}], "agreement": {"margin": 0.1, "all methods": {"on_each_member's_sign": {"agree": 2, "disagree": 0}, "on_each_pair's_order": {"agree": 0, "disagree": 0, "too_close_to_tell": 1}}, "HSE06 against r²SCAN": {"on_each_member's_sign": {"agree": 2, "disagree": 0}, "on_each_pair's_order": {"agree": 0, "disagree": 0, "too_close_to_tell": 1}, "mean_difference": 0.02, "mean_absolute_difference_as_percent_of_the_mean_size": 1.5, "mean_absolute_difference_in_changes_between_members_as_percent_of_their_mean_size": 0.0}, "PBEsol against r²SCAN": {"on_each_member's_sign": {"agree": 2, "disagree": 0}, "on_each_pair's_order": {"agree": 0, "disagree": 0, "too_close_to_tell": 1}, "mean_difference": -0.07, "mean_absolute_difference_as_percent_of_the_mean_size": 5.3, "mean_absolute_difference_in_changes_between_members_as_percent_of_their_mean_size": 0.0}}}, {"quantity": "Cl 2p3/2 binding energy from the clean face's vacuum level, in eV", "methods_and_checks": ["Plane-wave PAW DFT in VASP 6.6.1, as the difference of total energies with and without a core hole, corrected on a surface for the hole's periodic images. Each functional takes the same structure, which r²SCAN+rVV10 in our DFT code relaxed, mostly from a learned potential's proposal. Each element's binding energies are tied to one measured line, so the functionals' agreement on their size shows little, and it's their changes between members that test them. The runs have a frozen core, and on our test molecules r²SCAN's 2p shifts of Al, Si, P and S were on average 6 to 7% larger than all-electron PySCF's, by up to 0.6 eV, and some metals' were off by as large a share or more. A small shift whose initial- and final-state parts nearly cancel can be off by a larger one. A member with unlike atoms of an element gives the sort that its note names. Unless the quantity names an element, that atom can be of another element from one member to the next, as the one that binds comes first. Outside metals each face has its own zero, its vacuum level, so a change of binding energy between faces includes that of their potentials, and spectra wouldn't show it as it stands. Members can differ in their site and coverage, and their own records have the known errors."], "members": [{"member": "ZrCl4", "note": "2p3/2 of Cl in ZrCl4, bonded to Zr; its sort is unchecked against measurements", "r²SCAN": 204.17, "HSE06": 204.19, "PBEsol": 204.18}, {"member": "HfCl4", "note": "2p3/2 of Cl in HfCl4, bonded to Hf; its sort is unchecked against measurements", "r²SCAN": 204.19, "HSE06": 204.2, "PBEsol": 204.19}], "agreement": {"margin": 0.1, "all methods": {"on_each_member's_sign": {"agree": 2, "disagree": 0}, "on_each_pair's_order": {"agree": 0, "disagree": 0, "too_close_to_tell": 1}}, "HSE06 against r²SCAN": {"on_each_member's_sign": {"agree": 2, "disagree": 0}, "on_each_pair's_order": {"agree": 0, "disagree": 0, "too_close_to_tell": 1}, "mean_difference": 0.015, "mean_absolute_difference_as_percent_of_the_mean_size": 0.0, "mean_absolute_difference_in_changes_between_members_as_percent_of_their_mean_size": null}, "PBEsol against r²SCAN": {"on_each_member's_sign": {"agree": 2, "disagree": 0}, "on_each_pair's_order": {"agree": 0, "disagree": 0, "too_close_to_tell": 1}, "mean_difference": 0.005, "mean_absolute_difference_as_percent_of_the_mean_size": 0.0, "mean_absolute_difference_in_changes_between_members_as_percent_of_their_mean_size": null}}}, {"quantity": "shift from the substrate's own line, of a surface atom that the species has changed, in eV", "methods_and_checks": ["Plane-wave PAW DFT in VASP 6.6.1, as the difference of total energies with and without a core hole, corrected on a surface for the hole's periodic images. Each functional takes the same structure, which r²SCAN+rVV10 in our DFT code relaxed, mostly from a learned potential's proposal. Each element's binding energies are tied to one measured line, so the functionals' agreement on their size shows little, and it's their changes between members that test them. The runs have a frozen core, and on our test molecules r²SCAN's 2p shifts of Al, Si, P and S were on average 6 to 7% larger than all-electron PySCF's, by up to 0.6 eV, and some metals' were off by as large a share or more. A small shift whose initial- and final-state parts nearly cancel can be off by a larger one. A member with unlike atoms of an element gives the sort that its note names. Unless the quantity names an element, that atom can be of another element from one member to the next, as the one that binds comes first. Outside metals each face has its own zero, its vacuum level, so a change of binding energy between faces includes that of their potentials, and spectra wouldn't show it as it stands. Members can differ in their site and coverage, and their own records have the known errors."], "members": [{"member": "ZrCl4", "note": "1s of surface O bonded to H and Si, and to Zr of the species; its sort is unchecked against measurements", "r²SCAN": 0.9, "HSE06": 0.94, "PBEsol": 0.81}, {"member": "HfCl4", "note": "1s of surface O bonded to H and Si, and to Hf of the species; its sort is unchecked against measurements", "r²SCAN": 0.98, "HSE06": 1.0, "PBEsol": 0.88}], "agreement": {"margin": 0.1, "all methods": {"on_each_member's_sign": {"agree": 2, "disagree": 0}, "on_each_pair's_order": {"agree": 0, "disagree": 0, "too_close_to_tell": 1}}, "HSE06 against r²SCAN": {"on_each_member's_sign": {"agree": 2, "disagree": 0}, "on_each_pair's_order": {"agree": 0, "disagree": 0, "too_close_to_tell": 1}, "mean_difference": 0.03, "mean_absolute_difference_as_percent_of_the_mean_size": 3.2, "mean_absolute_difference_in_changes_between_members_as_percent_of_their_mean_size": null}, "PBEsol against r²SCAN": {"on_each_member's_sign": {"agree": 2, "disagree": 0}, "on_each_pair's_order": {"agree": 0, "disagree": 0, "too_close_to_tell": 1}, "mean_difference": -0.095, "mean_absolute_difference_as_percent_of_the_mean_size": 10.1, "mean_absolute_difference_in_changes_between_members_as_percent_of_their_mean_size": null}}}]}